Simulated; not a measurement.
{"property": "adsorption energy", "adsorbate": "C2H2", "adsorbate_name": "acetylene", "adsorbate_formula": "C2H2", "surface": "a free monolayer of MoS₂", "series": ["Adsorption of the C2 hydrocarbons on a free monolayer of MoS₂, changing the order of the C–C bond"], "definition": "The energy of the slab with one adsorbate, less those of the relaxed clean slab and the free adsorbate, so that a negative one means binding. It has no zero-point, thermal or spin–orbit term.", "method": "Plane-wave PAW DFT, with a dipole correction and Gaussian smearing of 0.01 eV, extrapolated to none. r²SCAN+rVV10 relaxed the slabs at a cutoff of 570 eV with a shifted 2×2 mesh. rev-vdW-DF2, RPBE-D3, HSE06-D3 and ωB97M-V are self-consistent single points on those structures, at 510 eV (570 for ωB97M-V). D3 is the dftd3 library's, with zero damping for RPBE and Becke–Johnson damping for HSE06. The free adsorbate is in a box, at Γ. The DFT code's cutoffs are the middle of a smooth edge, and its single points have its search for lower electronic states. The slab's runs have no spin, and that with the adsorbate was tested for a magnetic state.", "slab": "The sheet has the bulk crystal's lattice, and one atom is held so that it can't drift. Its cell has 32 S and 16 Mo, and one adsorbate on one side, which is 0.72 per nm².", "search": "The learned potential PET-MAD with D3 proposed poses from 80 starts and 48 further moves. DFT took a few steps in 10 trials, and went on to relax 4. The search was for the whole molecule, and didn't look for its reactions, whose products may lie much lower. Starts were put in contact, so a barrier may lie between the gas and a structure here.", "known_errors": "Against 9 measured energies of hydrocarbons, N₂ and CO on graphite or graphene, r²SCAN+rVV10 passed our check. It missed them by 0.01 eV on average (3% of their mean), and changes between like cases by 0.02 eV (7%). The other methods' errors in the energies were 6% in rev-vdW-DF2 and 6% in RPBE-D3. No other layered crystal was checked, so this case counts as unchecked. In 76 adsorptions of molecules on silicon and, less often, its oxide and nitride, mostly weak ones, the mean differences from our values corrected to CCSD(T) were 8% (0.05 eV) for r²SCAN+rVV10, 10% for rev-vdW-DF2, 12% for ωB97M-V, 15% for RPBE-D3 and 17% for HSE06-D3. In 70 random cases, two searches that were at least as thorough as this one differed by over 0.05 eV in five (by up to 1.2 eV, or about 50%), and in a sixth only one of them found a minimum with the molecule whole. So a lower structure is missed in a few per cent or more. In 25 cases, 1.3 to 2 times the area moved the energy by 0.02 eV on average (1%), and 0.19 at most. In 27 cases on nine crystalline faces, a slab half as thick again moved it by 0.01 eV on average (1%) and 0.08 at most, but on rutile TiO₂(110) the thickness moved it by up to 0.3 eV (12%).", "adsorption_energy_eV": {"r²SCAN+rVV10": -0.16, "rev-vdW-DF2": -0.15, "RPBE-D3": -0.18, "HSE06-D3": -0.23, "ωB97M-V": -0.18}, "agreement": "The 5 functionals agree on the sign. They span 0.08 eV, or 50% of r²SCAN+rVV10's value.", "in_r²SCAN+rVV10": {"geometry": {"about": "A bond here is a distance within 0.4 Å of the sum of two covalent radii, or 0.3 Å with H.", "binding": "No atom of it is within bonding distance of the surface, and it has no ordinary hydrogen bond.", "pair_that_comes_nearest_to_a_bond_ang": {"adsorbate C to surface S": 3.55}, "height_of_its_lowest_C_over_the_outermost_S_ang": 3.2, "its_most_changed_bonds_free_and_adsorbed_ang": {"C–C": [[1.198, 1.199]], "C–H": [[1.062, 1.063], [1.063, 1.063]]}, "largest_move_in_the_slab_but_for_H_ang": {"S": 0.0}, "shortest_distance_to_its_periodic_images_ang": 9.91}, "parts_of_the_energy_eV": {"straining_the_slab": 0.0, "straining_the_adsorbate": 0.0, "joining_the_two_in_those_shapes": -0.16}, "rVV10's_term_within_the_whole_eV": -0.11, "bader_charges_e": {"warning": "Some basins in these runs were ill defined or lay off the nuclei, so these charges are less sure than usual.", "net_on_the_adsorbate's_atoms": 0.01}, "dipole_of_the_free_adsorbate_debye": 0.0, "shift_of_the_vacuum_level_on_adsorption_eV": -0.04, "vibrations": {"about": "Harmonic and unscaled. The slab is fixed. Modes against the surface are rough, and those under 100 cm⁻¹ aren't listed.", "free_per_cm": [3516, 3416, 2059, 767, 765, 632, 631], "adsorbed_per_cm": [3510, 3410, 2052, 770, 764, 632, 629], "change_of_zero_point_energy_on_adsorption_eV": 0.01}, "structure": {"about": "In Å, from the slab's nearest atom, with z along the outward normal.", "cell_ang": [[12.693, 0.0, 0.0], [-6.346, 10.992, 0.0], [0.0, 0.0, 24.0]], "adsorbate": ["C 2.13 1.13 3.21", "C 1.12 0.50 3.33", "H 3.03 1.69 3.10", "H 0.22 -0.05 3.44"], "nearest_atoms_of_the_slab": ["S 0.00 0.00 0.00", "S 3.18 0.00 0.00", "S 1.59 2.75 0.00", "S 4.76 2.75 0.00", "S 1.59 -2.75 0.00", "S -1.58 -2.75 0.00", "S -1.58 2.75 0.00", "Mo 1.59 0.92 -1.55", "S -3.17 0.00 0.00", "S 6.35 0.00 0.00"]}}, "orbital_levels_from_the_vacuum_eV": {"about": "A thin slab's edges differ from a thick crystal's, and may be those of either face. An empty level within 1.2 eV of the vacuum is left out.", "r²SCAN+rVV10": {"clean_slab_over_the_whole_zone": {"highest_filled": -6.16, "lowest_empty": -4.4}, "free_adsorbate": {"highest_filled": -7.4}, "clean_slab_on_the_mesh": {"highest_filled": -6.19, "lowest_empty": -4.34}, "with_the_adsorbate_on_the_mesh": {"highest_filled": -6.14, "lowest_empty": -4.3, "shares_of_those_on_the_adsorbate": [0.01, 0.0]}}, "HSE06": {"clean_slab_over_the_whole_zone": {"highest_filled": -6.38, "lowest_empty": -4.23}, "free_adsorbate": {"highest_filled": -8.06}, "clean_slab_on_the_mesh": {"highest_filled": -6.44, "lowest_empty": -4.16}, "with_the_adsorbate_on_the_mesh": {"highest_filled": -6.42, "lowest_empty": -4.14, "shares_of_those_on_the_adsorbate": [0.0, 0.0]}}}, "runs_below": "They are those on the slab with its adsorbate, and any that ran out of memory. The references' had like inputs, and are left out with their warnings. The first steps were stopped after six on purpose, which the DFT code can call a failure.", "run_times": ["search for poses with the learned potential PET-MAD-S 1.6.0 and D3 (52 atoms): 290 s on 16 vCPUs (AMD EPYC).", "r²SCAN+rVV10 first steps from several poses in the DFT code, 3 runs (52 atoms): 240 to 650 s each on 8 vCPUs (AMD EPYC).", "r²SCAN+rVV10 relaxation, 4 runs (52 atoms): 40 to 213 s each on 8 vCPUs (AMD EPYC, Intel Xeon).", "r²SCAN+rVV10 forces at displaced structures, for vibrations, in the DFT code (52 atoms): 919 s on 8 vCPUs (AMD EPYC).", "r²SCAN+rVV10 single point, 2 runs (52 atoms): 1,263 to 1,533 s each on 8 vCPUs (Intel Xeon).", "rev-vdW-DF2 and RPBE single points (52 atoms): 113 s on 8 vCPUs (Intel Xeon).", "HSE06 single point (52 atoms): 1,333 s on 8 vCPUs (Intel Xeon).", "run in the DFT code that needed more memory: 4,229 s on 8 vCPUs (Intel Xeon).", "ωB97M-V single point (52 atoms): 1,532 s on 16 vCPUs (AMD EPYC)."]}